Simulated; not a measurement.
{"step": "Ti(CH3)* → Ti(CH2)* + H*", "face": "Al₃Ti(110)", "about": "Part of a network of reactions for the thermal atomic layer deposition of Al3Ti on itself. The slab was cut from the crystal at rev-vdW-DF2's lattice (a = 3.833, c = 8.610 Å), and is 8.1 Å thick, with its lowest 57% of atoms held and Al outermost. In rev-vdW-DF2 it had the lowest surface energy of 23 endings of 9 low-index faces that aren't polar, each in its smallest cell, at chemical potentials midway between those of the film's equilibria with its two neighbouring solids. In rev-vdW-DF2's tests of this slab with Cl, CO and an adatom, a finer k-mesh than the energies' moved an energy of adsorption by up to 0.03 eV (1.9%), a wider cell (where the site was the same) by 0.007 eV (0.5%), and more held layers by 0.07 eV (4.5%), where the percentages are of those energies' mean size.", "method": "Plane-wave PAW DFT in our DFT code. rev-vdW-DF2 made the structures and vibrations, from starts that learned potentials proposed, and r²SCAN+rVV10, optB88-vdW and RPBE are single points on those structures. optB88-vdW is close kin to rev-vdW-DF2, so their agreement shows little, and RPBE has no dispersion, so it binds large fragments too weakly. A star marks what is adsorbed. Each fragment is alone in its cell on a clean face, where a film that grows is crowded and rough. Energies are electronic, with no zero-point energy unless they say so. The slab is Al66Ti18, with its lowest 48 atoms held, in a cell of 1.40 nm² by 25 Å, with a dipole correction. Its k-mesh is 2×2 shifted for structures and 3×3 shifted for energies, which are extrapolated from a Gaussian smearing of 0.2 eV. Each energy had a search for lower electronic states. rev-vdW-DF2's also tested for a magnet, and the other methods have spin only where it found one. Wavenumbers are with the slab held still, so by the reduced mass the stretch of a bond to one of its atoms is too low, by up to about half where that atom is much the lighter. Reactants and products are each at their lowest found, and apart, from runs that aren't among those timed here. Atoms count as bonded within 1.22 times the sum of their covalent radii plus 0.1 Å, and hollows of different stacking aren't told apart.", "search": "The learned potential PET-MAD began 18 scans and 40 guesses with the bonds half made, and refined the lowest, which it also tried at 24 other places. Another learned potential climbed from 32 copies of the lowest tops. DFT tried 3 of the lowest paths, and a lower one may exist. Moves between sites and conformers are taken to be faster than the step. One calculator jumped between all these structures, which is the likely cause of any warning on its trajectory's energy.", "known_errors": ["Against 15 barriers of small molecules on Ru, Rh, Ir and NiAl, derived from measurements (three are those of functionals that match molecular beams, one of them RPBE), the mean absolute error was 0.41 eV (46% of the mean size) in rev-vdW-DF2, 0.50 (55%) in r²SCAN+rVV10, 0.35 (39%) in optB88-vdW and 0.16 (18%) in RPBE. On average rev-vdW-DF2 put the 7 from the gas 0.56 eV (77%) too low, the 5 splittings on the surface 0.29 eV (31%) too low and the 3 recombinations 0.28 eV (22%) too high. In rev-vdW-DF2, 29 differences between them of over 0.2 eV (0.87 on average) were 58% off, and 86% had the right sign. So rev-vdW-DF2 missed our pass mark (0.2 eV and 25%, with differences under 50% off and 85% right in sign). RPBE met it. Trends between faces are barely tested. No measured case had a halogen, a precursor or a large ligand, or was on Mo or a silicide.", "In all 26 whole reactions that were checked against tabulated enthalpies (of metal halides, carbonyls and RuO₄), all four methods put the way from the gaseous precursor to the film too far uphill, by a mean 1.6 to 1.9 eV a molecule (47% to 57% of the mean size). Their spread doesn't show this error, and how it's shared among the steps is unknown.", "A random 162 steps were searched again on PET-MAD alone, about three times as hard and from another seed. In rev-vdW-DF2 its top was over 0.1 eV lower (about 14% of a typical barrier) in 24, and that much higher in 11. Only 10 of the lower ones were converged saddles that lead to the products, and those were at most 0.5 eV lower.", "As a test of the program alone, VASP made r²SCAN+rVV10 single points on the same structures for 1099 steps of smaller fragments without spin. Its barriers differed from our DFT code's by a mean 0.004 eV (0.6% of their mean size), and by at most 0.03."], "outcome": "The top is a saddle that was converged on DFT's forces, with a negative curvature along its mode. DFT relaxations from its two sides gave the structures before and after it. Those could stop at 0.05 eV/Å, so either may be a shelf and no true minimum.", "top_above_the_reactants_eV": {"rev-vdW-DF2": 0.76, "r²SCAN+rVV10": 1.03, "optB88-vdW": 0.79, "RPBE": 0.86, "range": "0.27 eV, 31% of their mean size (0.27 eV without RPBE)"}, "reaction_energy_eV": {"rev-vdW-DF2": 0.15, "r²SCAN+rVV10": 0.23, "optB88-vdW": 0.16, "RPBE": 0.35, "range": "0.20 eV, 90% of their mean size (0.08 eV without RPBE)", "signs": "agree"}, "rates": {"about": "By transition-state theory, at kT/h over the highest in free energy of the top and the two sides, with no tunnelling, diffusion or count of equivalent paths. Where two fragments meet, a constant is per site, and is to be multiplied by both coverages. The adsorbate's atoms vibrate harmonically on a rigid slab, with imaginary modes and those under 50 cm⁻¹ raised to that, which understates the entropy of what is loosely bound.", "°C": [200, 300, 400], "forward": {"rev-vdW-DF2_zero_point_change_to_the_top_eV": -0.14, "rev-vdW-DF2_prefactor_over_the_top_at_300_°C_per_s": "2.8e+12", "log10_rate_constant_per_s": {"rev-vdW-DF2": [5.8, 7.0, 7.8], "r²SCAN+rVV10": [2.9, 4.6, 5.8], "optB88-vdW": [5.4, 6.7, 7.6], "RPBE": [4.8, 6.1, 7.1], "range": [2.9, 2.4, 2.0], "range_without_RPBE": [2.9, 2.4, 2.0]}}, "backward": {"rev-vdW-DF2_zero_point_change_to_the_top_eV": -0.02, "rev-vdW-DF2_prefactor_over_the_top_at_300_°C_per_s": "1.3e+13", "log10_rate_constant_per_s": {"rev-vdW-DF2": [6.8, 8.0, 8.8], "r²SCAN+rVV10": [4.8, 6.3, 7.3], "optB88-vdW": [6.6, 7.8, 8.6], "RPBE": [8.0, 8.9, 9.6], "range": [3.2, 2.6, 2.3], "range_without_RPBE": [2.0, 1.7, 1.5]}}}, "in_rev-vdW-DF2": {"apart": {"Ti(CH3)*": "Ti to 4 Al and 1 Ti; C to 1 Al", "Ti(CH2)*": "Ti to 4 Al and 1 Ti; C to 2 Al", "H*": "H to 2 Al and 1 Ti"}, "along_the_path": {"before": {"eV_against_the_top_on_the_structures_mesh": -0.72, "parting_C2–H3_Å": 1.12, "bonded": "Ti to 4 Al and 1 Ti; C to 1 Al"}, "top": {"eV_against_the_top_on_the_structures_mesh": 0.0, "parting_C2–H3_Å": 1.67, "bonded": "Ti to 4 Al and 1 Ti; C to 1 Al"}, "after": {"eV_against_the_top_on_the_structures_mesh": -0.4, "parting_C2–H3_Å": 2.93, "bonded": "Ti to 4 Al and 1 Ti; C to 1 Al; H to 1 Al"}}, "at_the_top": {"bonds_to_the_slab_Å": {"Ti1–Ti(s)": [2.56], "Ti1–Al(s)": [2.71, 2.71, 2.81, 2.85], "C2–Al(s)": [2.16]}, "own_bonds_Å": {"Ti1–C2": 1.99, "Ti1–H3": 1.79, "C2–H4": 1.13, "C2–H5": 1.09}, "bader_charge_e": -0.38, "bader_charges_e": {"Ti1": 0.86, "C2": -0.87, "H3": -0.39, "H4": -0.03, "H5": 0.05}, "work_function_eV": {"clean": 4.3, "with_it": 4.05}, "d_band_centre_of_the_bonded_atoms_when_clean_eV": 1.23, "largest_move_of_a_slab_atom_Å": 0.22, "wavenumbers_cm-1": "967i 122 188 193 205 292 481 554 636 764 815 1318 1514 2722 3052", "structure_Å": "Ti1 0.00 0.00 1.16; C2 1.51 0.95 2.04; H3 1.61 -0.65 1.60; H4 0.76 1.11 2.86; H5 2.52 1.06 2.45; Ti(s) 0.02 0.04 -1.40; Al(s) -1.34 -2.22 0.06; Al(s) 1.42 2.11 0.21; Al(s) 1.39 -2.10 0.17; Al(s) -1.34 2.21 -0.04"}}, "doubts": ["Some of these results are doubtful; see the notes after them."], "notes_on_the_results": {"doubts": ["Ti(CH2)* had the program's warning on its electronic state: unconfirmed state."]}, "run_times": ["a search for a fragment's poses with the learned potential PET-MAD (89 atoms): 129 s on 16 vCPUs (Intel Xeon).", "a search for a step's saddles with the learned potential PET-MAD (89 atoms): 803 s on 16 vCPUs (Intel Xeon).", "rev-vdW-DF2 search for a saddle and its ends in our DFT code, with the learned potential PET-MAD choosing the steps (89 atoms): 502 s on 16 vCPUs (AMD EPYC).", "rev-vdW-DF2 relaxation of a slab in our DFT code (84 atoms): 22 s on 16 vCPUs (AMD EPYC).", "rev-vdW-DF2 single point on a slab in our DFT code, with a search for lower electronic states, 3 runs (84 to 89 atoms): 16 to 813 s each on 16 vCPUs (AMD EPYC, Intel Xeon).", "r²SCAN+rVV10 single point on a slab in our DFT code, with a search for lower electronic states, 2 runs (84 to 89 atoms): 87 to 89 s each on 16 vCPUs (AMD EPYC).", "optB88-vdW single point on a slab in our DFT code, with a search for lower electronic states, 2 runs (84 to 89 atoms): 23 to 51 s each on 16 vCPUs (AMD EPYC).", "RPBE single point on a slab in our DFT code, with a search for lower electronic states, 2 runs (84 to 89 atoms): 21 to 88 s each on 16 vCPUs (AMD EPYC, Intel Xeon).", "searches for saddles and their ends with a learned potential, and not DFT (89 atoms): 16 s on one shared H100.", "rev-vdW-DF2 force constants of an adsorbate by finite differences in our DFT code (89 atoms): 373 s on 16 vCPUs (AMD EPYC)."]}